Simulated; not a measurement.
{"formula": "ErP", "space_group": "Fm-3m", "property": "relaxed structure and formation energy", "method": {"name": "r²SCAN", "program": "our DFT code", "known_error": "On compounds of trivalent lanthanides with 4f in the core in our tests, it missed measured volumes by 1.5% and five formation enthalpies by 0.1 eV per atom on average. Its competing phases and elements may have used any of our builds. Put on one zero, their energies agreed within 0.13 meV per atom in nine of ten, but about one magnetic run in fifty ended in another state."}, "notes": ["A learned potential took the relaxation's first steps, and DFT finished it. No distortion of lower symmetry was looked for, except any that an order of spins or orbitals brings, so the crystal may be unstable against one.", "The hull is built from a list of measured and predicted phases of these elements, in the same method. Most of those were relaxed by a learned potential and then loosely by DFT, which in a few left the potential's cell as it was.", "The states at the Fermi level are averaged over about 0.1 eV.", "Our list of phases has no other structure of this formula, so none was compared.", "Er is calculated as trivalent, with its 4f electrons held in the core, so their moment and levels are left out. Its PAW file is pslibrary's, regenerated with an added f projector that was set by agreement with VASP."], "structure": {"cell": {"a": 5.605}, "sites": [["Er", "4a", 0, 0, 0], ["P", "4b", 0.5, 0.5, 0.5]], "relaxed_in": "r²SCAN", "before_relaxation": {"source": "a calculated one from the Materials Project", "space_group": "Fm-3m", "cell": {"a": 5.602}, "sites": [["Er", "4a", 0, 0, 0], ["P", "4b", 0.5, 0.5, 0.5]]}}, "values": {"formation_energy_eV_per_atom": -1.86, "energy_above_hull_meV_per_atom": 0, "band_gap_eV": 0.0, "states_at_fermi_level_per_eV_per_atom": 0.08, "unenhanced_sommerfeld_coefficient_mJ_per_K2_per_mol_of_atoms": 0.19, "density_g_per_cm3": 7.48, "volume_Å3_per_atom": 22.01, "magnetic_order_without_4f_moments": "none", "dimensions_of_bonding": 3, "is_polar": false, "nearest_neighbours_Å": {"Er–P": 2.8}, "neighbours": {"Er": "6 P at 2.80 Å [ErP₆ octahedron]", "P": "6 Er at 2.80 Å"}, "shortest_distances_of_other_pairs_Å": {"Er–Er": 3.96}, "lowest_mixture_of_other_formulas": [{"formula": "Er6P5", "space_group": "C2/m", "share_of_atoms": 0.786, "formation_energy_eV_per_atom": -1.687, "structure_is_from": "Alexandria"}, {"formula": "ErP2", "space_group": "P2_1/c", "share_of_atoms": 0.214, "formation_energy_eV_per_atom": -1.197, "structure_is_by_analogy": true}], "energy_above_that_mixture_meV_per_atom": -279}, "measured": ["The measured magnetic order is antiferromagnetic, with ferromagnetic (111) planes stacked antiparallel, by neutron diffraction, at low temperature (Wilkinson et al., Journal of the Physical Society of Japan, 1962). The calculation holds the 4f electrons of Er in the core, and so leaves out their moments.", "The measured ordered moment of its Er atoms is 5.7 μB, at a low temperature, by neutron diffraction (Wilkinson et al., Journal of the Physical Society of Japan, 1962). The calculation holds the 4f electrons of Er in the core, and so leaves out their moments.", "The measured Néel temperature is 3.1 K, by neutron diffraction (Wilkinson et al., Journal of the Physical Society of Japan, 1962). The calculation holds the 4f electrons of Er in the core, and so leaves out their moments.", "A real order can be non-collinear, or repeat over a longer distance than any of the few arrangements that are calculated.", "Measured: density 7.472 g/cm³ (X-ray)."], "notes_on_the_results": {"notes": ["Through its 6 P, Er shares edges with 12 Er, and corners with 6 Er (Er–P–Er 180°).", "The formation energy is relative to hcp Er (with weak ferromagnetic 5d moments in r²SCAN; another order or stacking of that metal may lie slightly lower) and black P (measured enthalpies usually start from red P or else from white P, which lies higher).", "The relaxed crystal is itself among the listed phases, one from the Materials Project, and the Materials Project or the COD lists a sample in its space group.", "Formation energies here have false steps from one lanthanide to the next. The energy above the hull mostly cancels these steps. These calculations overstate the lanthanides' contraction.", "No lower state came from starting with parallel spins.", "Its electrons could fill whole bands, but these overlap the next by at least 0.70 eV.", "In r²SCAN the crystal came out without moments, but a metal with much Er can have a lower state with weak 5d moments, as the element has. Its formation energy, and any height above the hull, would then be slightly too high."]}, "run_times": {"relaxation_and_ground_state": ["The learned potential PET-OMat, first guess at the structure, which DFT may not use (2 atoms): 7 s on 4 vCPUs (AMD EPYC).", "Our DFT code, r²SCAN single point, 4 runs (2 atoms): from 5 s (6×6×6 k-mesh, spin-polarised) to 8 s (11×11×11 k-mesh, spin-polarised, light settings) on 4 vCPUs, summing to 23 s.", "Our DFT code, r²SCAN relaxation, 2 runs (2 atoms): 7 s (13×13×13 k-mesh, 4 steps) and 11 s (17×17×17 k-mesh, 6 steps) on 4 vCPUs (AMD EPYC).", "Our DFT code, r²SCAN single point with band energies (2 atoms, 1,024 k-points, bands at 177 k-points): 6 s on 4 vCPUs (AMD EPYC).", "Together these used 3.6 vCPU-minutes."]}}